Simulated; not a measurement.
{"formula": "GdIrI6", "space_group": "C2", "property": "refractive index and optical absorption", "method": {"name": "r²SCAN+rVV10 by independent particles, moved to HSE06's gap, without excitons, local fields, phonons or spin–orbit coupling", "program": "dft", "known_error": "We have no test on magnets, and in our tests on 54 other crystals with direct gaps over 1.2 eV, it missed the refractive index measured below the gap by 3% on average."}, "notes": ["Spin–orbit coupling, which is left out, narrows the band gap by an estimated 0.13 eV, and may move the onsets by as much.", "The onsets share the error of HSE06's gap. In our tests on nine compounds of Pd, Pt or Ir without moments, none an oxide, fluoride or chloride, HSE06 missed the measured gap by 0.3 eV on average, either way.", "Coordinates of k are in the reciprocal axes of the conventional cell.", "The remaining notes are on the crystal's structure and ground state.", "The gap of a halide in r²SCAN+rVV10 is typically 25 to 35% too narrow, by our tests.", "With spin–orbit coupling a gap in r²SCAN+rVV10 is usually too narrow, so it needn't be nearer the real one than the gap without.", "r²SCAN+rVV10 can choose the wrong magnetic order, or give one to a crystal that really has none."], "caution": "The crystal's structure or ground state is in some doubt; see the notes after the results.", "structure": {"cell": {"a": 7.178, "b": 12.38, "c": 7.165, "beta": 109.02}, "sites": [["Gd", "2a", 0, 0, 0], ["Ir", "2a", 0, 0.6678, 0], ["I", "4c", 0.2348, 0.8157, 0.2449], ["I", "4c", 0.2214, 0.5146, 0.2413], ["I", "4c", 0.2256, 0.6727, 0.7635]], "relaxed_in": "r²SCAN+rVV10", "starting_structure": "a calculated one from the Open Quantum Materials Database"}, "values": {"refractive_index_at_long_wavelengths": 2.34, "electronic_permittivity": 5.49, "refractive_index_at_589_nm": 2.53, "refractive_index_at_589_nm_by_polarisation": {"nearly perpendicular to the ab plane": 2.46, "at 6° from a": 2.56, "along b": 2.57}, "birefringence_at_long_wavelengths": 0.073, "birefringence_at_589_nm": 0.109, "abbe_number": null, "onset_of_direct_absorption_at_1_per_μm_eV": 2.77, "onset_above_band_gap_eV": 0.26, "onset_of_direct_absorption_at_10_per_μm_eV": 2.93, "direct_absorption_at_589_nm_per_μm": 0, "efficiency_of_an_ideal_solar_cell_0.5_μm_thick_by_direct_absorption_percent": 7.1}, "ground_state": {"method": "r²SCAN+rVV10", "program": "dft", "energy_above_hull_meV_per_atom": 61, "magnetic_order": "ferromagnetic", "kind_of_order_is_decided_in_this_method": false}, "notes_on_the_results": {"notes": ["Every transition is moved up by 0.82 eV, which makes the least direct gap 2.65 eV, as in HSE06. The band gap in HSE06 is 2.51 eV, and without a phonon or the flip of a spin nothing is absorbed between the two.", "The transition across r²SCAN+rVV10's least direct gap, at a point near k = (0.42, 0, −0.42), is weak: its Kane energy 2|p|²/m is 0.01 eV, as a mean over polarisations. That is summed over the 2 transitions within about 0.03 eV of the lowest. The first transition at that point whose mean Kane energy is 1 eV or more lies 0.43 eV higher.", "The polarisations' onsets lie close together: their spread, from where one reaches 1 per μm to where all do, is 0.06 eV.", "Up to 10 eV, the mean ε₂, smoothed by 0.1 eV, has peaks of 5.1 at 4.2 eV, 6.6 at 5.8 eV, 5.4 at 7.5 eV and 5.6 at 8.9 eV.", "The mean index rises by 0.2200 from 656 to 486 nm, for an Abbe number of 7.0, which doesn't count, since the crystal absorbs at or near those wavelengths.", "Sunlight (AM1.5G) offers 6.1 mA/cm² above the band gap of 2.51 eV, of which a film 500 nm thick on a mirror, with no reflection at its front, absorbs 3.5 by direct transitions. With only the radiative loss of a perfect absorber with that gap, a film's efficiency would be 7.1%.", "In a magnet one shift for all transitions is crude, and those within an ion's own shell, which colour many such crystals, are missing. Local fields would lower the index and the absorption most for light polarised perpendicular to its layers. In our tests on four layered semiconductors, that index less the one within the layers was 0.2 to 0.6 too high, so a large birefringence may be half the real one, and a small one many times too small or of the wrong sign. If p, d or f levels of Ir and I form a band edge, spin–orbit coupling mixes them, which can brighten a weak or forbidden transition, though not one that parity forbids. r²SCAN+rVV10 misplaces the f levels of Gd, so the transitions from or to them are unreliable.", "The remaining notes are on the crystal's structure and ground state.", "The magnetic order is undecided, since the lowest states are too close to rank with confidence. The spins lie 7.2 Å or more apart and hardly couple, so they would be paramagnetic at all but the lowest temperatures."]}, "run_times": {"this_property": ["HSE06 single point with band energies (8 atoms, 3×3×3 k-mesh, bands at 9 k-points, spin-polarised): 66 s on 16 vCPUs (Intel Xeon).", "r²SCAN+rVV10 single point with independent-particle optics (8 atoms, 160 k-points, 40-point k-mesh for the optics, 141 bands, k·p interpolation between the k-points, spin-polarised): 90 s on 16 vCPUs (Intel Xeon).", "r²SCAN+rVV10 single point with independent-particle optics (8 atoms, 160 k-points, 1 k-point for the optics, 35 empty bands, spin-polarised): 2.3 min on 16 vCPUs (Intel Xeon).", "Together these used 79 vCPU-minutes."]}}